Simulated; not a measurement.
{"series": "Permittivity and gap: perovskite ATiO₃, as a (001) film at −3% biaxial strain", "what_changes": "A", "about": "These values are gathered from the members' own records, and the series may have further members that aren't given here. A pair of members is compared in the methods that have both. The methods disagree on it if two put it in opposite orders, each by more than any stated margin, and it's otherwise too close to tell if one is within that margin. Signs are counted likewise. A percentage is null where the mean size is within the margin. Agreement between methods doesn't show that they're right.", "quantities": [{"quantity": "1000 over the static permittivity normal to the film", "methods_and_checks": [{"for": ["Ba", "Pb"], "about": "DFT in VASP at 0 K, in small ordered cells, from structures that the learned potential PET-MAD proposed. Each functional has its own relaxations. A ferroelectric cell's permittivity is that of one frozen domain. So a dopant or strain that makes it more polar can lower it here, and yet raise it at room temperature, by bringing the Curie point nearer. No such permittivity has a check against measurements. Of the checks against measurements that bear on such cells, r²SCAN+rVV10 passed 2 and missed 3, as the members' records say."}, {"for": ["Ca"], "about": "DFT in VASP at 0 K, in small ordered cells, from structures that the learned potential PET-MAD proposed. Each functional has its own relaxations. A ferroelectric cell's permittivity is that of one frozen domain. So a dopant or strain that makes it more polar can lower it here, and yet raise it at room temperature, by bringing the Curie point nearer. No such permittivity has a check against measurements. Of the checks against measurements that bear on such cells, r²SCAN+rVV10 passed 2 and missed 3, as the members' records say. Undoped CaTiO₃'s permittivity in r²SCAN+rVV10 is about 290 to 590 along its axes, against a measured 170 at room temperature (quoted by Železný and others)."}, {"for": ["Sr"], "about": "DFT in VASP at 0 K, in small ordered cells, from structures that the learned potential PET-MAD proposed. Each functional has its own relaxations. A ferroelectric cell's permittivity is that of one frozen domain. So a dopant or strain that makes it more polar can lower it here, and yet raise it at room temperature, by bringing the Curie point nearer. No such permittivity has a check against measurements. Of the checks against measurements that bear on such cells, r²SCAN+rVV10 passed 2 and missed 3, as the members' records say. Undoped SrTiO₃ is slightly ferroelectric here in r²SCAN+rVV10 and PBEsol, but not in the LDA, so a change that undoes this can raise its permittivity. The real crystal isn't polar even when cold, because of its ions' quantum motion, which is left out here."}], "members": [{"member": "Ba", "note": "By formal charges, its ions' shifts give a polarisation in µC/cm² of 31 in r²SCAN+rVV10, 31.7 in PBEsol and 28.9 in the LDA. Its own record lists a doubt.", "r²SCAN+rVV10": 53.0, "PBEsol": 48.4, "LDA": 45.3}, {"member": "Ca", "note": "By formal charges, its ions' shifts give a polarisation in µC/cm² of 19.7 in r²SCAN+rVV10, 21.5 in PBEsol and 16.6 in the LDA. Its own record lists a doubt.", "r²SCAN+rVV10": 23.5, "PBEsol": 26.5, "LDA": 18.5}, {"member": "Pb", "note": "By formal charges, its ions' shifts give a polarisation in µC/cm² of 63.8 in r²SCAN+rVV10, 62.8 in PBEsol and 63.5 in the LDA. Its own record lists a doubt.", "r²SCAN+rVV10": 44.1, "PBEsol": 42.3, "LDA": 40.5}, {"member": "Sr", "note": "By formal charges, its ions' shifts give a polarisation in µC/cm² of 20.6 in r²SCAN+rVV10, 21 in PBEsol and 17 in the LDA. Its own record lists a doubt.", "r²SCAN+rVV10": 27.1, "PBEsol": 27.2, "LDA": 20.9}], "agreement": {"margin": 0.5, "all methods": {"on_each_member's_sign": {"agree": 4, "disagree": 0}, "on_each_pair's_order": {"agree": 6, "disagree": 0}}, "PBEsol against r²SCAN+rVV10": {"on_each_member's_sign": {"agree": 4, "disagree": 0}, "on_each_pair's_order": {"agree": 6, "disagree": 0}, "mean_difference": -0.825, "mean_absolute_difference_as_percent_of_the_mean_size": 6.4, "mean_absolute_difference_in_changes_between_members_as_percent_of_their_mean_size": 23.4}, "LDA against r²SCAN+rVV10": {"on_each_member's_sign": {"agree": 4, "disagree": 0}, "on_each_pair's_order": {"agree": 6, "disagree": 0}, "mean_difference": -5.63, "mean_absolute_difference_as_percent_of_the_mean_size": 15.2, "mean_absolute_difference_in_changes_between_members_as_percent_of_their_mean_size": 12.8}}}, {"quantity": "1000 over the mean static permittivity", "methods_and_checks": [{"for": ["Ba", "Pb"], "about": "DFT in VASP at 0 K, in small ordered cells, from structures that the learned potential PET-MAD proposed. Each functional has its own relaxations. A ferroelectric cell's permittivity is that of one frozen domain. So a dopant or strain that makes it more polar can lower it here, and yet raise it at room temperature, by bringing the Curie point nearer. No such permittivity has a check against measurements. Of the checks against measurements that bear on such cells, r²SCAN+rVV10 passed 2 and missed 3, as the members' records say."}, {"for": ["Ca"], "about": "DFT in VASP at 0 K, in small ordered cells, from structures that the learned potential PET-MAD proposed. Each functional has its own relaxations. A ferroelectric cell's permittivity is that of one frozen domain. So a dopant or strain that makes it more polar can lower it here, and yet raise it at room temperature, by bringing the Curie point nearer. No such permittivity has a check against measurements. Of the checks against measurements that bear on such cells, r²SCAN+rVV10 passed 2 and missed 3, as the members' records say. Undoped CaTiO₃'s permittivity in r²SCAN+rVV10 is about 290 to 590 along its axes, against a measured 170 at room temperature (quoted by Železný and others)."}, {"for": ["Sr"], "about": "DFT in VASP at 0 K, in small ordered cells, from structures that the learned potential PET-MAD proposed. Each functional has its own relaxations. A ferroelectric cell's permittivity is that of one frozen domain. So a dopant or strain that makes it more polar can lower it here, and yet raise it at room temperature, by bringing the Curie point nearer. No such permittivity has a check against measurements. Of the checks against measurements that bear on such cells, r²SCAN+rVV10 passed 2 and missed 3, as the members' records say. Undoped SrTiO₃ is slightly ferroelectric here in r²SCAN+rVV10 and PBEsol, but not in the LDA, so a change that undoes this can raise its permittivity. The real crystal isn't polar even when cold, because of its ions' quantum motion, which is left out here."}], "members": [{"member": "Ba", "note": "By formal charges, its ions' shifts give a polarisation in µC/cm² of 31 in r²SCAN+rVV10, 31.7 in PBEsol and 28.9 in the LDA. Its own record lists a doubt.", "r²SCAN+rVV10": 14.8, "PBEsol": 14.9, "LDA": 19.2}, {"member": "Ca", "note": "By formal charges, its ions' shifts give a polarisation in µC/cm² of 19.7 in r²SCAN+rVV10, 21.5 in PBEsol and 16.6 in the LDA. Its own record lists a doubt.", "r²SCAN+rVV10": 19.9, "PBEsol": 19.9, "LDA": 19.3}, {"member": "Pb", "note": "By formal charges, its ions' shifts give a polarisation in µC/cm² of 63.8 in r²SCAN+rVV10, 62.8 in PBEsol and 63.5 in the LDA. Its own record lists a doubt.", "r²SCAN+rVV10": 16.0, "PBEsol": 14.4, "LDA": 16.2}, {"member": "Sr", "note": "By formal charges, its ions' shifts give a polarisation in µC/cm² of 20.6 in r²SCAN+rVV10, 21 in PBEsol and 17 in the LDA. Its own record lists a doubt.", "r²SCAN+rVV10": 16.8, "PBEsol": 15.1, "LDA": 16.4}], "agreement": {"margin": 0.4, "all methods": {"on_each_member's_sign": {"agree": 4, "disagree": 0}, "on_each_pair's_order": {"agree": 2, "disagree": 2, "too_close_to_tell": 2}}, "PBEsol against r²SCAN+rVV10": {"on_each_member's_sign": {"agree": 4, "disagree": 0}, "on_each_pair's_order": {"agree": 4, "disagree": 1, "too_close_to_tell": 1}, "mean_difference": -0.8, "mean_absolute_difference_as_percent_of_the_mean_size": 5.0, "mean_absolute_difference_in_changes_between_members_as_percent_of_their_mean_size": 43.5}, "LDA against r²SCAN+rVV10": {"on_each_member's_sign": {"agree": 4, "disagree": 0}, "on_each_pair's_order": {"agree": 2, "disagree": 2, "too_close_to_tell": 2}, "mean_difference": 0.9, "mean_absolute_difference_as_percent_of_the_mean_size": 8.3, "mean_absolute_difference_in_changes_between_members_as_percent_of_their_mean_size": 96.9}}}, {"quantity": "the permittivity between fields of ±1 MV/cm normal to the film", "methods_and_checks": ["DFT in VASP at 0 K, in small ordered cells, from structures that the learned potential PET-MAD proposed. Each functional has its own relaxations. Of the checks against measurements that bear on such cells, r²SCAN+rVV10 passed none and missed 1, as the members' records say."], "members": [{"member": "Ba", "note": "Its own record lists a doubt.", "r²SCAN+rVV10": 18.9, "PBEsol": 20.7, "LDA": 21.9}, {"member": "Ca", "note": "Its own record lists a doubt.", "r²SCAN+rVV10": 43.6, "PBEsol": 37.8, "LDA": 59.7}, {"member": "Pb", "note": "Its own record lists a doubt.", "r²SCAN+rVV10": 22.5, "PBEsol": 23.4, "LDA": 24.6}, {"member": "Sr", "note": "Its own record lists a doubt.", "r²SCAN+rVV10": 37.4, "PBEsol": 36.8, "LDA": 50.6}], "agreement": {"margin": 1.1, "all methods": {"on_each_member's_sign": {"agree": 4, "disagree": 0}, "on_each_pair's_order": {"agree": 5, "disagree": 0, "too_close_to_tell": 1}}, "PBEsol against r²SCAN+rVV10": {"on_each_member's_sign": {"agree": 4, "disagree": 0}, "on_each_pair's_order": {"agree": 5, "disagree": 0, "too_close_to_tell": 1}, "mean_difference": -0.925, "mean_absolute_difference_as_percent_of_the_mean_size": 7.4, "mean_absolute_difference_in_changes_between_members_as_percent_of_their_mean_size": 27.3}, "LDA against r²SCAN+rVV10": {"on_each_member's_sign": {"agree": 4, "disagree": 0}, "on_each_pair's_order": {"agree": 6, "disagree": 0}, "mean_difference": 8.6, "mean_absolute_difference_as_percent_of_the_mean_size": 28.1, "mean_absolute_difference_in_changes_between_members_as_percent_of_their_mean_size": 58.7}}}, {"quantity": "the gap, in eV", "methods_and_checks": ["DFT in VASP at 0 K, in small ordered cells, from structures that the learned potential PET-MAD proposed. Each functional has its own relaxations, but for the hybrids and any G₀W₀, which are on the r²SCAN+rVV10 structures. Of the checks against measurements that bear on such cells, HSE06 passed 1 and missed none, as the members' records say."], "members": [{"member": "Ba", "note": "Its own record lists a doubt.", "r²SCAN+rVV10": 2.28, "PBEsol": 1.88, "LDA": 1.88, "HSE06": 3.41, "dielectric-dependent hybrid": 3.42}, {"member": "Ca", "note": "Its own record lists a doubt.", "r²SCAN+rVV10": 3.15, "PBEsol": 2.74, "LDA": 2.66, "HSE06": 4.31, "dielectric-dependent hybrid": 4.29}, {"member": "Pb", "note": "Its own record lists a doubt.", "r²SCAN+rVV10": 2.06, "PBEsol": 1.7, "LDA": 1.54, "HSE06": 2.98, "dielectric-dependent hybrid": 2.85}, {"member": "Sr", "note": "Its own record lists a doubt.", "r²SCAN+rVV10": 2.67, "PBEsol": 2.29, "LDA": 2.33, "HSE06": 3.83, "dielectric-dependent hybrid": 3.81}], "agreement": {"margin": 0.02, "all methods": {"on_each_member's_sign": {"agree": 4, "disagree": 0}, "on_each_pair's_order": {"agree": 6, "disagree": 0}}, "PBEsol against r²SCAN+rVV10": {"on_each_member's_sign": {"agree": 4, "disagree": 0}, "on_each_pair's_order": {"agree": 6, "disagree": 0}, "mean_difference": -0.387, "mean_absolute_difference_as_percent_of_the_mean_size": 15.3, "mean_absolute_difference_in_changes_between_members_as_percent_of_their_mean_size": 4.6}, "LDA against r²SCAN+rVV10": {"on_each_member's_sign": {"agree": 4, "disagree": 0}, "on_each_pair's_order": {"agree": 6, "disagree": 0}, "mean_difference": -0.437, "mean_absolute_difference_as_percent_of_the_mean_size": 17.2, "mean_absolute_difference_in_changes_between_members_as_percent_of_their_mean_size": 17.2}, "HSE06 against r²SCAN+rVV10": {"on_each_member's_sign": {"agree": 4, "disagree": 0}, "on_each_pair's_order": {"agree": 6, "disagree": 0}, "mean_difference": 1.09, "mean_absolute_difference_as_percent_of_the_mean_size": 43.0, "mean_absolute_difference_in_changes_between_members_as_percent_of_their_mean_size": 20.5}, "dielectric-dependent hybrid against r²SCAN+rVV10": {"on_each_member's_sign": {"agree": 4, "disagree": 0}, "on_each_pair's_order": {"agree": 6, "disagree": 0}, "mean_difference": 1.05, "mean_absolute_difference_as_percent_of_the_mean_size": 41.4, "mean_absolute_difference_in_changes_between_members_as_percent_of_their_mean_size": 28.7}}}]}